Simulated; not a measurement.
{"formula": "KClO3", "space_group": "P2_1/m", "property": "orbital make-up of the electronic states", "method": {"name": "r²SCAN, with Löwdin's projections of the states", "program": "our DFT code", "known_error": "In our tests on 61 crystals, our DFT code and VASP agreed within 0.05 eV on a centre and 1 point on a share nine times in ten, but another choice of orbitals often changes a share by 10 to 60% of itself, and typically moves a centre by 0.1 eV, or by 0.3 for an early metal's d and 0.7 for a metal's p."}, "notes": ["Our DFT code projects the states on free atoms' orbitals, made orthogonal by Löwdin's method, and our own script averages over energy, so counts and shares are approximate.", "A shell's centre is the mean energy of the middle 80% of its filled states, over all its element's atoms, and its marks are the means around their 10% and 90% points. Its count includes its share of the bonds, so a formally empty shell has one too.", "What a shell has below the lowest energy that is counted, as in the 2s bands of N, O and F, is left out, so its count can be short.", "Energies are from the valence-band top, and states are counted down to −12 eV, or −17 for K 3p. A shell may have gaps between its marks, so its centre is a mean and needn't be a level. Weight in a distant band can pull a mark far out, and the centre too.", "The shares of the highest filled and the lowest empty state are means over any states that are degenerate with them. Those within 0.3 eV can differ, since a flatter band nearby can outweigh that state.", "The rest of the states lies in shells that aren't named, such as most elements' outer s, or in no orbital, as between the atoms. Most metals' empty p shells aren't projected on, so their neighbours' counts and shares take in part of that weight.", "The remaining notes are on the crystal's structure and ground state.", "The gap in r²SCAN is typically 20 to 30% too narrow, by our tests."], "values": {"filled_shells": {"K 3p": {"electrons_per_atom": 6.0, "centre_eV": -10.86, "lower_mark_eV": -11.2, "upper_mark_eV": -10.6}, "Cl 3p": {"electrons_per_atom": 2.4, "centre_eV": -6.62, "lower_mark_eV": -8.9, "upper_mark_eV": -2.2}, "O 2p": {"electrons_per_atom": 4.8, "centre_eV": -2.55, "lower_mark_eV": -7.0, "upper_mark_eV": -0.3}}, "shares_within_0.3_eV_of_the_valence_band_top_percent": {"O 2p": 77, "Cl 3p": 11, "the rest": 13}, "shares_within_0.3_eV_of_the_conduction_band_bottom_percent": {"Cl 3p": 42, "O 2p": 33, "the rest": 25}, "shares_of_the_highest_filled_state_percent": {"O 2p": 72, "Cl 3p": 13, "the rest": 15}, "shares_of_the_lowest_empty_state_percent": {"Cl 3p": 42, "O 2p": 33, "the rest": 25}}, "structure": {"cell": {"a": 4.657, "b": 5.57, "c": 6.904, "beta": 107.95}, "sites": [["K", "2e", 0.1481, 0.25, 0.2896], ["Cl", "2e", 0.4469, 0.25, 0.8259], ["O", "2e", 0.7829, 0.25, 0.8808], ["O", "4f", 0.3385, 0.0351, 0.6949]], "relaxed_in": "r²SCAN", "starting_structure": "a measured one from the Crystallography Open Database"}, "ground_state": {"method": "r²SCAN", "program": "our DFT code", "energy_above_hull_meV_per_atom": 105, "magnetic_order": "none"}, "notes_on_the_results": {"notes": ["The highest energy at which K 3p holds most of the states is −10.45 eV, and the next band begins 3.05 eV above that."]}, "run_times": {"this_property": ["Our DFT code, r²SCAN single point with density of states (10 atoms, 120 k-points, 1,170-point k-mesh for the density of states): 12 s on 16 vCPUs (AMD EPYC)."]}}